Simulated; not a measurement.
{"formula": "BaZnO2", "space_group": "P3_121", "property": "quasiparticle band gap", "method": {"name": "G₀W₀ from r²SCAN with the DFT code's correction for the incomplete basis and the self-energy's off-diagonal terms, without phonons or spin–orbit coupling, but for the values that name the coupling", "program": "The DFT code, with the basis correction and the off-diagonal terms from", "known_error": "In our tests on 8 compounds of Zn, G₀W₀ from r²SCAN with the basis correction and the self-energy's diagonal alone missed 4 measured band gaps by 0.3 eV on average (by 11% in the median) and by 0.6 at worst, and was too wide in 3 and too narrow in 1. It lay from 0.13 eV below to 1.20 eV above the 4 measured optical gaps, which excitons can lower, and differed from them by 18% in the median. Spin–orbit coupling was included in those tests. This record also has the off-diagonal terms, which usually narrow the gaps of Zn's oxides. With them and with spin–orbit coupling, in 3 compounds of Zn, G₀W₀ from r²SCAN missed 3 measured band gaps by 0.2 eV on average (by 9% in the median) and by 0.3 at worst, and was too wide in 2 and too narrow in 1."}, "notes": ["For the gap with spin–orbit coupling, each band edge is moved as the coupling moves it in r²SCAN.", "Excitons absorb light below this gap: by some tens of meV in a covalent semiconductor, by up to several tenths of an eV in an oxide, and by 1 to 4 eV where molecular ions or separate groups, such as NO₂⁻ or VO₄³⁻, hold them.", "Coordinates of k are in the reciprocal axes of the conventional cell."], "structure": {"cell": {"a": 5.881, "c": 6.729}, "sites": [["Ba", "3a", 0.346, 0, "1/3"], ["Zn", "3b", 0.4162, 0, "5/6"], ["O", "6c", 0.1272, 0.7036, 0.9593]], "relaxed_in": "r²SCAN", "starting_structure": "a measured one from the Crystallography Open Database"}, "values": {"band_gap_eV": 4.52, "gap_type": "indirect, but nearly direct", "valence_top_at": "near k = (0.02, 0, 0.11)", "conduction_bottom_at": "Γ", "least_direct_gap_eV": 4.54, "least_direct_gap_at": "Γ", "numerical_error_eV": 0.25, "quasiparticle_weight_at_valence_top": 0.76, "quasiparticle_weight_at_conduction_bottom": 0.83, "gap_between_the_same_states_in_r²SCAN_eV": 2.85, "gap_between_the_same_states_with_bare_exchange_eV": 12.2, "band_gap_with_spin_orbit_eV": 4.51, "least_direct_gap_with_spin_orbit_eV": 4.53}, "ground_state": {"method": "r²SCAN", "program": "dft", "energy_above_hull_meV_per_atom": 0, "band_gap_eV": 2.85, "magnetic_order": "none"}, "notes_on_the_results": {"notes": ["At their nearest, the two edges' k-points lie 0.10 Å⁻¹ apart.", "On 27 k-points, with the screening and the empty bands cut off at 100 eV, G₀W₀'s gap is an unconverged 4.06 eV between the two states that form the edges with the basis correction, but before the bands mix. Extrapolating the mesh, from 18 and 27 points, changes that by −0.01 eV. The DFT code's own correction for the incomplete basis, taken from two further runs on that finer mesh, one without it and one with it and with the program's own choice of bands and screening cutoff, changes it by +0.53 eV. The self-energy's off-diagonal terms, which let the bands mix, are from one more run on that mesh, and change the gap by −0.07 eV. An edge lies between the mesh's points, where the correction is interpolated. The numerical error is about ±0.25 eV, mostly from the basis. The basis's share of that error isn't measured for this crystal, but is taken as 40% of the correction, and at least 0.25 eV. That of the mixing isn't estimated, and is left out.", "Where r²SCAN mixes Zn's filled 3d levels into the valence top, the off-diagonal terms can undo part of that and raise the top, though no second code has checked by how much.", "The weights Z, the gaps between the same states and any remark on the bands' order are for the states before they mix.", "The compact d levels of Zn converge very slowly with the basis in GW, so where they form a band edge, the gap rests on the DFT code's correction for that basis, and may be off by a few tenths of an eV. Its accuracy isn't established for Zn, where the error may be larger.", "Spin–orbit coupling changes r²SCAN's gap by under 0.02 eV.", "The quasiparticle equation is linearised, but for the off-diagonal terms' effect, which is the difference between its roots with and without them. The weights Z are from the runs without the basis correction.", "The DFT code gives the quasiparticle levels and their correction for the basis, and our own scripts extrapolate them in k-points and interpolate them onto a denser mesh of k-points."]}, "run_times": {"this_property": ["G₀W₀@r²SCAN quasiparticle energies with their ground state, 2 runs (12 atoms, 509 bands, 100 eV screening cutoff): 3.0 min (18 k-points) and 3.7 min (3×3×3 k-mesh) on 4 vCPUs (AMD EPYC).", "r²SCAN single point with band energies, 2 runs (12 atoms, 4×4×4 k-mesh): 6 s (bands at 8 k-points) and 6 s (bands at 2 k-points) on 4 vCPUs (AMD EPYC).", "G₀W₀@r²SCAN quasiparticle energies without the basis correction, with their ground state (12 atoms, 3×3×3 k-mesh, 509 bands, 100 eV screening cutoff): 2.0 min on 4 vCPUs (Intel Xeon).", "G₀W₀@r²SCAN quasiparticle energies with the basis correction, with their ground state (12 atoms, 3×3×3 k-mesh, 318 bands, 101 eV screening cutoff): 2.1 min on 4 vCPUs (Intel Xeon).", "G₀W₀@r²SCAN quasiparticle energies with the basis correction and off-diagonal terms, with their ground state (12 atoms, 3×3×3 k-mesh, 318 bands, 101 eV screening cutoff): 1.7 min on 4 vCPUs (Intel Xeon).", "r²SCAN+SOC single point with band energies (12 atoms, 4×4×4 k-mesh, with a search for the band edges): 72 s on 16 vCPUs (Intel Xeon).", "Together these used 70 vCPU-minutes."]}}